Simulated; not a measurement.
{"material": "amorphous In₇₆Ga₁₈Zn₆ oxide", "nominal_atomic_percent": {"Ga": 7.29, "In": 30.77, "O": 59.51, "Zn": 2.43}, "how_its_cells_were_made": "The learned potential PET-MAD-S 1.6 cooled 6 melts of about 100 atoms (starting temperature 3000 to 3800 K) at 67 to 220 K/ps, with its pressure corrected to DFT's, to 45% of their starting temperature, and then to 300 K in a few ps. VASP, in r²SCAN+rVV10 without spin, then relaxed each glass's atoms and volume at 0 K. Springs kept the hot anions from pairing. So fast a quench leaves more disorder than a real glass has, and the composition may really crystallise or unmix.", "cell": "Number 2 of 6. One cell's values scatter about the glass's.", "atoms_in_the_cell": {"Ga": 7, "In": 31, "O": 59, "Zn": 2}, "structure": {"method": "A learned potential's quench, last relaxed in r²SCAN+rVV10 by our DFT code.", "cubic_cell_side_angstrom": 10.884, "positions_angstrom": {"Ga": [[7.67, 10.44, 4.41], [3.68, 5.49, 8.87], [7.97, 4.35, 10.78], [5.39, 8.83, 6.21], [0.11, 7.6, 5.05], [8.61, 5.2, 2.79], [4.53, 0.15, 4.11]], "In": [[6.52, 4.22, 7.78], [0.6, 4.12, 9.12], [6.13, 0.69, 7.25], [2.61, 8.22, 3.03], [4.8, 3.2, 4.66], [1.15, 7.67, 8.26], [1.03, 4.07, 3.62], [7.79, 6.64, 5.54], [5.99, 2.75, 2.08], [5.23, 9.73, 1.44], [6.34, 7.53, 9.73], [3.76, 10.16, 9.21], [10.55, 10.37, 2.94], [8.79, 1.93, 8.73], [10.77, 2.21, 0.81], [2.12, 10.21, 5.89], [5.6, 1.68, 10.2], [2.62, 5.63, 6.01], [8.23, 8.09, 2.01], [0.42, 9.65, 10.74], [3.25, 4.36, 1.39], [8.92, 9.35, 7.47], [5.16, 6.51, 3.6], [0.47, 6.45, 1.2], [10.66, 1.33, 5.98], [2.87, 1.11, 1.62], [3.28, 2.51, 7.09], [9.26, 6.54, 8.9], [8.27, 10.85, 0.36], [8.84, 2.53, 3.64], [9.99, 4.57, 6.25]], "O": [[6.99, 8.96, 0.57], [9.61, 6.6, 2.19], [4.64, 1.28, 5.72], [3.33, 6.89, 4.52], [4.11, 0.17, 0.16], [6.78, 2.64, 3.97], [9.35, 1.16, 2.06], [7.06, 9.92, 6.11], [4.82, 4.1, 6.56], [4.47, 2.91, 0.61], [1.76, 2.89, 1.94], [2.53, 4.22, 8.08], [9.4, 7.85, 5.96], [5.47, 5.76, 8.87], [6.1, 10.26, 3.46], [1.67, 8.16, 0.87], [3.97, 9.57, 5.23], [8.89, 0.84, 4.85], [3.07, 5.6, 10.6], [0.61, 5.78, 5.08], [0.87, 0.24, 4.53], [5.13, 9.66, 7.79], [1.0, 0.22, 1.33], [0.04, 5.81, 7.71], [4.44, 7.71, 2.01], [4.76, 4.55, 2.96], [10.08, 3.9, 2.4], [8.8, 9.3, 3.59], [6.87, 3.33, 9.7], [3.45, 10.18, 2.72], [7.38, 2.36, 7.17], [7.9, 6.17, 10.46], [4.26, 1.74, 3.13], [7.5, 4.19, 1.65], [1.74, 9.81, 9.06], [9.67, 9.35, 1.07], [4.58, 8.47, 10.23], [1.13, 8.49, 6.34], [2.97, 6.84, 7.76], [10.0, 0.64, 10.17], [0.63, 8.44, 3.51], [4.43, 1.36, 8.49], [1.27, 2.35, 10.03], [5.83, 7.18, 5.63], [10.28, 8.45, 9.05], [7.22, 6.67, 3.26], [7.26, 0.45, 9.26], [6.57, 0.95, 1.07], [10.57, 3.04, 4.88], [8.22, 5.35, 7.29], [10.39, 2.94, 7.62], [1.77, 1.03, 7.07], [0.12, 5.9, 10.18], [9.91, 0.23, 7.57], [8.6, 4.92, 4.64], [7.68, 7.93, 8.23], [9.5, 3.42, 10.26], [2.63, 3.68, 5.13], [1.91, 5.63, 2.41]], "Zn": [[3.38, 7.39, 0.31], [0.76, 0.88, 8.81]]}}, "density": {"method": "The volume that VASP's r²SCAN+rVV10 gave after the learned potential's quench.", "known_error": "It was 4% from the measured density (root mean square) in 45 oxide glasses and dense films.", "g_per_cm3": 6.6}, "thermal_conductivity": {"method": "Calculated by the harmonic theory of Allen and Feldman, in r²SCAN+rVV10 without spin, by our plane-wave PAW DFT code. That relaxed the cell's atoms again at its volume, to 0.003 eV/Å, and found its force constants by perturbation theory, at 500 eV and Γ. They were interpolated to 4×4×4 wavevectors, with the long-ranged forces of the Born charges. A mode's diffusivity sums its couplings to the others by the heat flux, and we gave that sum's delta function a Gaussian's standard deviation of 1 meV, which is four spacings of the lower half of the modes. The modes have Bose–Einstein statistics, and the structure is frozen at every temperature. Anharmonicity, the long free paths of sound waves, any electrons' heat and a film's interfaces are left out.", "known_error": "It usually reads low, and it failed its check on films. For about 55 bulk oxide glasses at room temperature, it gave a median 0.8 of the measured value, and 0.65 to 1.1 for eight in ten. About a quarter of those were measured as diffusivities, which we multiplied by our own heat capacities. For 19 oxide and nitride films the median was 0.8 too, but that range was 0.5 to 1.6, and it predicted the changes between one laboratory's films no better than assuming none. In–Zn and In–Ga–Zn oxides read 0.45 to 0.75, and no oxide of Hf or Zr could be checked. Other temperatures are nearly unchecked, and the cold values can be much lower still, as Si₃N₄'s was at 100 K.", "cautions": ["Some of these results are doubtful; see the notes after them."], "at_300_k_w_per_m_k": 0.8, "along_x_y_and_z_at_300_k_w_per_m_k": [0.808, 0.778, 0.815], "by_temperature_w_per_m_k": {"100 K": 0.463, "150 K": 0.601, "200 K": 0.695, "250 K": 0.757, "300 K": 0.8, "400 K": 0.851, "500 K": 0.879, "600 K": 0.895}, "notes_on_the_results": {"cautions": ["In this cell, the Bragg reflections are near or over our limit for a glass, so there may be some crystalline order."]}}, "dielectric_response": {"method": "Perturbation theory in r²SCAN+rVV10 by our DFT code, on a shifted 2×2×2 mesh, with the ions' part from the harmonic modes at Γ. One soft mode can dominate that part in a cell.", "known_error": "These weren't themselves checked against measurements. In 356 oxide cells both constants were a median 2% above those of a method in VASP, whose static constant erred by about 25% against measured oxides. That one was 1.6 to 1.8 times too high for five of nine films with much La or Zr, and only 0.4 to 0.6 of the four highest measured constants, those of Nb₂O₅, SrTa₂O₆, LaLuO₃ and a bismuth borate.", "electronic_dielectric_constant": 4.38, "static_dielectric_constant": 19.3, "mean_born_charges_e": {"Ga": 2.9, "In": 3.25, "O": -2.13, "Zn": 2.15}}, "notes_on_the_results": {"remarks": ["1 of the 6 melts showed Bragg peaks at first, and ended amorphous only when cooled again, faster."]}, "run_times": ["r²SCAN+rVV10 relaxation, perturbation theory with a field and Allen–Feldman sums in our DFT code (99 atoms): 631 s on 16 vCPUs (AMD EPYC)."]}